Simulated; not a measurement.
{"formula": "CsCoMo2O8", "space_group": "C2/m", "property": "magnetic ground state among collinear orders", "method": {"name": "r²SCAN+U (U = 2.3 eV on Co and 2.7 eV on Mo)", "program": "dft", "known_error": "On oxides and halides with a U in our tests, it told rightly whether a magnet has a net moment or is an antiferromagnet in 158 of 184, missed measured ordered moments by 0.3 μB on average, and gave an order to 10 of 11 that really have none. Its competing phases and elements may have used any of our builds. Put on one zero, their energies agreed within 0.13 meV per atom in nine of ten, but about one magnetic run in fifty ended in another state."}, "notes": ["In a compound of low-spin Fe, Co or Ni without moments, the gap in r²SCAN+U can be too wide as well as too narrow."], "caution": "Some of these results are doubtful; see the notes after them.", "values": {"magnetic_order": "none", "kind_of_order_is_decided_in_this_method": true, "net_moment_μB_per_formula_unit": 0.0}, "structure": {"cell": {"a": 8.869, "b": 5.585, "c": 8.518, "beta": 95.1}, "sites": [["Cs", "2a", 0, 0, 0], ["Co", "2c", 0, 0, 0.5], ["Mo", "4i", 0.3716, 0, 0.6781], ["O", "4i", 0.2111, 0, 0.5403], ["O", "4i", 0.3236, 0, 0.87], ["O", "8j", 0.0145, 0.2389, 0.344]], "relaxed_in": "r²SCAN+U (U = 2.3 eV on Co and 2.7 eV on Mo)", "starting_structure": "a calculated one from the Open Quantum Materials Database"}, "ground_state": {"method": "r²SCAN+U", "program": "dft", "energy_above_hull_meV_per_atom": 28}, "notes_on_the_results": {"notes": ["This is the lowest state found from five collinear starts. With the two compared states relaxed and with the full k-points, this state lies 60 meV per Co below parallel spins.", "In its magnetic order, a distortion shifts atoms by up to 0.03 Å, which is averaged out in the structure that is given.", "A run that starts from free atoms' orbitals, with high parallel spins, ends instead in another insulating state with moments of 3.0 μB. That lies 42 meV per atom above the lowest state that a search of the orbitals finds, with both on a starting guess that a learned potential had relaxed and DFT hadn't."]}}